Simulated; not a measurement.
{"formula": "Sr4SnS5", "space_group": "I4", "property": "lattice thermal conductivity", "of": {"temperature_K": 300}, "method": {"name": "the phonons' Boltzmann equation with three-phonon, four-phonon and isotope scattering, and wave-like tunnelling between branches, on forces from r²SCAN+rVV10", "program": "The DFT code, phono3py 4.13 and FourPhonon 1.3, with our own scripts for the force constants", "known_error": "In our test of r²SCAN near 300 K on 44 crystals that are bonded in three dimensions, it lay typically 13% above single crystals' measured values and 50% above polycrystals', and one in ten was off by a factor of 2."}, "notes": ["The crystal is taken as perfectly ordered, and any mixing of its elements on one kind of site, as in a solid solution, would usually lower the conductivity, and greatly if their masses differ widely.", "The conductivity is a mean over directions, for the perfect lattice as it is at 0 K, whether or not that survives to this temperature.", "The force constants were fitted to the forces in 142 randomly displaced supercells, with Born charges found by perturbation theory with r²SCAN.", "The strongest bonds set the cubic forces' share, which says little of a loosely held atom.", "The carriers' medians are weighted by the heat that each mode carries, and that of the free path needn't be the product of the other two. These medians follow whichever modes still carry the heat, so more scattering can raise them.", "Branches are counted from the lowest at each wavevector.", "The phonons' mesh has 882 wavevectors, and a listed mode's share of the heat is that of all its equivalent wavevectors together. The modes nearest Γ also stand for the longer waves that the mesh misses, so their shares, and those of the lowest frequencies, depend on the mesh. The four-phonon rates are sampled at random, so the lifetime and share of a mode that is scattered mostly that way can be far off.", "Tunnelling between branches is in the conductivity, and is left out of the shares of the heat and of the medians.", "An element's sites are numbered in the order in which the structure lists them.", "Wavevectors q are in the reciprocal axes of the conventional cell.", "The values leave out spin–orbit coupling.", "The remaining notes are on the crystal's structure and ground state.", "The gap in r²SCAN+rVV10 is typically 20 to 30% too narrow, by our tests."], "structure": {"cell": {"a": 9.461, "c": 6.015}, "sites": [["Sr", "8c", 0.1014, 0.2993, 0], ["Sn", "2a", 0, 0, 0.4887], ["S", "2a", 0, 0, 0.0578], ["S", "8c", 0.0999, 0.3, 0.4983]], "relaxed_in": "r²SCAN+rVV10", "starting_structure": "a calculated one from the Alexandria database"}, "values": {"conductivity_W_per_m_K": 2.3, "conductivity_by_axis_W_per_m_K": {"a": 2.2, "b": 2.2, "c": 2.4}, "isotopically_pure_conductivity_W_per_m_K": 2.3, "conductivity_in_100_nm_grains_W_per_m_K": 1.6, "conductivity_by_axis_within_one_100_nm_grain_W_per_m_K": {"a": 1.5, "b": 1.5, "c": 1.7}, "frequency_below_which_heat_is_carried_in_100_nm_grains_cm-1": {"50%": 78, "90%": 151}, "percent_of_heat_by_the_lowest_three_branches_in_100_nm_grains": 43, "lattice_thermal_diffusivity_mm2_per_s": 1.6, "isochoric_heat_capacity_MJ_per_m3_K": 1.46, "heat_carriers": {"median_free_path_nm": 20, "median_speed_km_per_s": 2.2, "median_lifetime_ps": 7.9, "percent_of_heat_capacity_that_carries_half_the_heat": 0.64}, "frequency_below_which_heat_is_carried_cm-1": {"50%": 37, "90%": 133}, "percent_of_heat_by_frequency_cm-1": {"0 to 25": 31, "25 to 50": 25, "50 to 75": 9, "75 to 100": 17, "100 to 125": 6, "125 to 150": 5, "150 to 175": 1, "175 to 200": 0, "200 to 225": 1, "over 225": 4}, "percent_of_heat_by_branch": {"1": 34, "2": 15, "3": 12, "4": 4, "5": 5, "6": 5, "7 to 30": 25}, "modes_that_carry_the_most_heat": [{"branch": 1, "at": "q = (1/7, 0, 0)", "equivalent_wavevectors": 4, "frequency_cm-1": 12, "speed_km_per_s": 2.3, "lifetime_ps": 310, "percent_of_heat": 9.2}, {"branch": 1, "at": "q = (1/7, 1/7, 0)", "equivalent_wavevectors": 4, "frequency_cm-1": 16, "speed_km_per_s": 2.3, "lifetime_ps": 170, "percent_of_heat": 4.6}, {"branch": 2, "at": "q = (0, 0, 1/9)", "equivalent_wavevectors": 2, "frequency_cm-1": 15, "speed_km_per_s": 2.3, "lifetime_ps": 210, "percent_of_heat": 4.3}, {"branch": 1, "at": "q = (0, 0, 1/9)", "equivalent_wavevectors": 2, "frequency_cm-1": 14, "speed_km_per_s": 2.2, "lifetime_ps": 220, "percent_of_heat": 4.0}, {"branch": 1, "at": "q = (1/7, 0, 1/9)", "equivalent_wavevectors": 8, "frequency_cm-1": 20, "speed_km_per_s": 2.8, "lifetime_ps": 37, "percent_of_heat": 3.3}, {"branch": 2, "at": "q = (1/7, 0, 0)", "equivalent_wavevectors": 4, "frequency_cm-1": 14, "speed_km_per_s": 3.5, "lifetime_ps": 40, "percent_of_heat": 2.7}, {"branch": 3, "at": "q = (1/7, 0, 1/9)", "equivalent_wavevectors": 8, "frequency_cm-1": 37, "speed_km_per_s": 4.6, "lifetime_ps": 9.0, "percent_of_heat": 2.1}, {"branch": 3, "at": "q = (1/7, 0, 0)", "equivalent_wavevectors": 4, "frequency_cm-1": 27, "speed_km_per_s": 5.3, "lifetime_ps": 12, "percent_of_heat": 2.0}], "heat_capacity_weighted_anharmonic_linewidth_percent_of_frequency": 4.0, "that_linewidth_without_four_phonon_scattering_percent": 1.9, "cubic_forces_at_classical_thermal_displacements_percent_of_harmonic": 20, "four_phonon_percent_of_heat_carrying_phonons_scattering": 19, "tunnelling_percent_of_conductivity": 10}, "ground_state": {"method": "r²SCAN+rVV10", "program": "dft", "energy_above_hull_meV_per_atom": 24, "magnetic_order": "none"}, "notes_on_the_results": {"notes": ["The conductivity would be 33% higher without four-phonon scattering, and 1% higher in the relaxation-time approximation.", "Our own correction for the longest sound waves, which phono3py's mesh samples poorly, gives 14% of the conductivity.", "The grains' walls are taken to scatter every phonon. The conductivity in grains includes 0.24 W/(m K) of tunnelling, which was calculated again with the walls' scattering added to the modes' widths. The values by axis within one grain include tunnelling.", "Tunnelling isn't calculated again for the mean values without four-phonon scattering and with one isotope of each element, but is held at 0.24 W/(m K).", "By the fitted force constants, the lowest optical mode at Γ is 62 cm⁻¹, moving the atoms mostly perpendicular to c, with 69% of its kinetic energy on Sn, 18% on Sr and 13% on S (13% on S2); and the lowest mode of the waves that double the cell, at q = (1/2, 1/2, 0), is 49 cm⁻¹, with 61% of its kinetic energy on Sn and 30% on Sr. A mode can be low because its atoms are heavy, so these shares needn't show which atom is held most loosely.", "A separate calculation of its harmonic spectrum, by frozen waves, found no imaginary mode at its own wavevectors."]}, "run_times": {"this_property": ["Drawing of randomly displaced supercells: 1 s on 4 vCPUs (AMD EPYC).", "r²SCAN+rVV10 single point, 146 runs: from 5 s (30 atoms, 2×2×2 k-mesh) to 20 s (50 atoms, 12 k-points) on 16 vCPUs (AMD EPYC), summing to 28 min.", "r²SCAN DFPT permittivity and Born charges with their ground state (10 atoms, 48 k-points, 192-point k-mesh for the density and further k-points of its own for the field's response): 54 s on 16 vCPUs (AMD EPYC).", "phono3py and FourPhonon, phonon Boltzmann transport with three-phonon scattering and randomly sampled four-phonon processes, after a fit of force constants to given forces (10 atoms, 882 three-phonon q-points): 5.1 min on 16 vCPUs (AMD EPYC).", "Together these used 9.0 vCPU-hours."]}}